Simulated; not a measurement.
{"formula": "Ir2Se3", "space_group": "R-3c", "property": "Seebeck coefficient against doping and temperature", "of": {"carriers": "holes"}, "method": {"name": "Boltzmann equation at a constant relaxation time, on HSE06's bands with spin–orbit coupling, as our own script fitted them to its levels and r²SCAN's", "program": "The DFT code and BoltzTraP2 26.3.1", "known_error": "In our tests on 16 doped crystals with gaps under 1 eV in r²SCAN, it missed 66 measured coefficients by 20 μV/K in the median, and nine in ten by under 70."}, "notes": ["BoltzTraP2 interpolated the bands from 263 k-points that symmetry leaves distinct, and misses further points near the edges by about 2 meV.", "Each mass is that of one parabolic band with as many holes and the same conductivity or Seebeck coefficient. Those are of the holes alone, and count the undoped crystal's own among them.", "The values without an axis are for grains of all orientations side by side.", "While one sign of carrier conducts, the coefficient depends on how the relaxation time changes with energy, and not on its length. The second set of values has scattering in proportion to the density of states, which in doped crystals missed measurements by more, nearly always falling short, and sometimes had the wrong sign.", "Doping only moves the Fermi level in the static crystal's bands, which is crude at 10²¹ per cm³. Phonon drag and polarons are left out, and whether the crystal can be so doped or so heated isn't calculated."], "caution": "Some of these results are doubtful; see the notes after them.", "values": {"net_doping_per_cm3": [1e+18, 1e+19, 1e+20, 1e+21], "seebeck_coefficient_microvolt_per_K": {"300 K": [365, 185, 99, 62], "600 K": [536, 346, 207, 107], "900 K": [596, 460, 284, 140]}, "seebeck_coefficient_with_scattering_by_density_of_states_microvolt_per_K": {"300 K": [292, 112, -6, 33], "600 K": [403, 210, 52, 37], "900 K": [482, 296, 119, 45]}, "seebeck_coefficient_by_axis_microvolt_per_K": {"a": {"300 K": [366, 186, 98, 61], "600 K": [534, 345, 204, 106], "900 K": [594, 457, 281, 138]}, "c": {"300 K": [364, 184, 99, 64], "600 K": [538, 349, 211, 108], "900 K": [598, 464, 288, 142]}}, "conductivity_over_relaxation_time_1e18_per_ohm_m_s": {"300 K": [0.068, 0.63, 4.3, 31], "600 K": [0.047, 0.46, 3.8, 29], "900 K": [0.04, 0.36, 3.3, 27]}, "conductivity_over_relaxation_time_by_axis_1e18_per_ohm_m_s": {"a": {"300 K": [0.061, 0.57, 3.9, 26], "600 K": [0.042, 0.41, 3.4, 25], "900 K": [0.035, 0.32, 2.9, 24]}, "c": {"300 K": [0.082, 0.76, 5.0, 39], "600 K": [0.057, 0.55, 4.6, 37], "900 K": [0.048, 0.44, 4.1, 34]}}, "undoped_seebeck_coefficient_microvolt_per_K": {"600 K": 293, "900 K": 164}, "undoped_seebeck_coefficient_with_scattering_by_density_of_states_microvolt_per_K": {"600 K": 838, "900 K": 537}, "undoped_seebeck_coefficient_by_axis_microvolt_per_K": {"a": {"600 K": 316, "900 K": 172}, "c": {"600 K": 259, "900 K": 152}}, "undoped_conductivity_over_relaxation_time_1e18_per_ohm_m_s": {"600 K": 0.00023, "900 K": 0.015}, "undoped_conductivity_over_relaxation_time_by_axis_1e18_per_ohm_m_s": {"a": {"600 K": 0.0002, "900 K": 0.013}, "c": {"600 K": 0.00028, "900 K": 0.018}}, "undoped_carriers_of_each_sign_per_cm3": {"600 K": 3300000000000000.0, "900 K": 2.6e+17}, "fermi_level_below_the_valence_band_top_eV": {"300 K": [-0.04, 0.03, 0.15, 0.31], "600 K": [-0.17, -0.04, 0.1, 0.3], "900 K": [-0.34, -0.16, 0.03, 0.27]}, "conductivity_mass_in_electron_masses": {"300 K": [0.41, 0.45, 0.66, 0.92], "600 K": [0.6, 0.62, 0.74, 0.97], "900 K": [0.78, 0.79, 0.85, 1.0]}, "seebeck_mass_in_electron_masses": {"300 K": [0.37, 0.39, 0.76, 2.1], "600 K": [0.69, 0.74, 1.1, 2.0], "900 K": [1.2, 1.2, 1.4, 1.8]}, "highest_power_factor_over_relaxation_time_1e10_W_per_m_K2_s": {"300 K": 13, "600 K": 34, "900 K": 53}, "doping_at_that_power_factor_per_cm3": {"300 K": 7e+20, "600 K": 8e+20, "900 K": 9e+20}, "seebeck_coefficient_at_that_power_factor_microvolt_per_K": {"300 K": 77, "600 K": 119, "900 K": 144}, "with_a_coefficient_of_at_least_100_microvolt_per_K": {"highest_power_factor_over_relaxation_time_1e10_W_per_m_K2_s": {"300 K": 3.5}, "doping_at_that_power_factor_per_cm3": {"300 K": 8e+19}, "seebeck_coefficient_at_that_power_factor_microvolt_per_K": {"300 K": 100}}, "gap_of_these_bands_eV": 1.07}, "structure": {"cell": {"a": 6.32, "c": 16.554}, "sites": [["Ir", "12c", 0, 0, 0.1485], ["Se", "18e", 0.2967, 0, 0.25]], "relaxed_in": "r²SCAN", "starting_structure": "a calculated one from the Alexandria database"}, "ground_state": {"method": "r²SCAN", "program": "dft", "energy_above_hull_meV_per_atom": 47, "magnetic_order": "none"}, "notes_on_the_results": {"notes": ["The bands are r²SCAN's, corrected by a fit to HSE06's own levels at 47 k-points. Near the edges the fit misses a point that is left out of it by about 8 meV, on average.", "The bands have a gap of 1.07 eV, against a gap of 0.54 eV in r²SCAN with spin–orbit coupling.", "Within 0.3 eV of their top, the valence bands have maxima at Γ (one valley). Near the conduction band's bottom the fit misses one of HSE06's own levels by 26 meV.", "The undoped crystal's own electrons and holes change the coefficient by 10 μV/K or more up to 10¹⁸ per cm³ at 900 K, and the second set's often at heavier doping and lower temperature too. Those values hang on the gap, and on giving electrons and holes the same relaxation time.", "The undoped values hang on the gap, and the coefficient above all on the assumption that electrons and holes have the same relaxation time. At 600 K they hold only for a perfect crystal, since a real one's defects can outnumber so few carriers. At 600 K the coefficient can be tens of μV/K off, since the sums count no state over 18 kT from the Fermi level. At 300 K the gap is too wide for the sums to give them.", "The highest power factor is sought among the dopings of 10¹⁷ to 10²¹ per cm³ that give the coefficient the carriers' own sign, and leave the Fermi level within 0.5 eV of the gap. At 300 K its coefficient is under 100 μV/K in size, so the carriers' own conduction of heat would leave a poor thermoelectric.", "The remaining notes are on the crystal's structure and ground state.", "At its size, the gap in r²SCAN is typically 20 to 40% too narrow, by our tests, and can be under half the real one."]}, "run_times": {"this_property": ["r²SCAN+SOC single point with band energies, 7 runs (10 atoms, 100 k-points): from 10 s (bands at 5 k-points) to 51 s (bands at 85 k-points) on 16 vCPUs (Intel Xeon), summing to 3.5 min.", "Gaussian-process model of a hybrid's correction to the bands, 4 runs: 1 to 3 s each on 4 vCPUs (Intel Xeon), summing to 8 s.", "HSE06+SOC single point with band energies, 4 runs (10 atoms, 25 k-points, light settings): from 3.0 min to 4.0 min (both of those: bands at 9 k-points) on 16 vCPUs (Intel Xeon), summing to 14 min.", "BoltzTraP2, band interpolation and Boltzmann transport (10 atoms, 8 bands, 263 irreducible k-points): 6 s on 4 vCPUs (Intel Xeon).", "BoltzTraP2, band interpolation and search for valleys (10 atoms, 8 bands, 263 irreducible k-points): 3 s on 4 vCPUs (Intel Xeon).", "Together these used 4.6 vCPU-hours."]}}